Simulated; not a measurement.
{"material": "amorphous SiO₂/largely crystalline HfO₂ with an oxide layer of B", "family": "dipole layers between amorphous silica and largely crystalline hafnia", "design": {"dopant": "B", "codopant": null, "share": 50}, "added_cations_1e14_per_cm2": {"B": 7.26}, "method": "Learned potentials made this structure. NEP89 quenched the two films, and PET-MAD relaxed them, and then, with every mass set to 25 u, melted the middle of the stack at 5000 K, held it at 3200 K for 4.5 ps, cooled it to 1400 K in 9 ps and then to 100 K, and relaxed it. r²SCAN at 500 eV (PAW, Γ point, dipole correction) then relaxed it for up to 12 steps, towards 0.12 eV/Å. Atoms tagged 0 stayed where the potentials put them, and those tagged 2 moved as one body. A threshold shift is the vacuum step of a blank, which is the same stack with a layer of HfO₂, less this stack's.", "check_against_measurements": "This method missed its check: for six elements, differences between mean shifts were 0.32 V off, where 0.25 was allowed and predicting no change gives 0.44. That supports a large change's direction, and not its size. The other quantities are unchecked. No measured shift was compared for B.", "limits": "There is no silicon channel, gate metal or fixed charge, and the layer was put at the interface by hand. The potentials have no explicit long-range electrostatics. PET-MAD's energies favour large dipoles more than r²SCAN's do, so it probably exaggerates differences between layers. The slab's free faces can set its gap.", "note": "This is one small glass. Its step scatters by about 0.8 V from glass to glass, so only the mean of many is a prediction. A state's shares are as the DFT code divides it among the atoms, and another division would give other shares.", "caution": "Some of these results are doubtful; see the notes after them.", "zero_of_the_shifts": "The blank only adds HfO₂ to HfO₂, which should shift nothing, yet its vacuum step lies 0.26 ± 0.05 V from that of the stack with no layer, for an unknown cause. So the zero of these shifts is unsure by about that much, and those from the blank were mostly more negative than the measured ones. This layer's mean shift is negative from the blank and positive from the stack with no layer, so the calculation doesn't show which way it moves a threshold.", "threshold_shift_of_all_cells_V": {"mean": -0.07, "standard_error": 0.08, "cells": 127, "mean_from_the_stack_with_no_layer": 0.189}, "r2SCAN": {"vacuum_step_hafnia_less_silica_eV": -1.331, "slab_gap_eV": 4.397, "highest_filled_state_shares": {"O": 0.95, "Si": 0.0, "Hf": 0.05, "B": 0.0}, "lowest_empty_state_shares": {"O": 0.4, "Si": 0.0, "Hf": 0.59, "B": 0.0}, "threshold_shift_V": -0.008, "largest_force_left_eV_per_angstrom": 0.048, "dopants": {"B": {"effective_coordination_number": 2.98, "oxygen_bond_angstrom": 1.371, "share_of_its_oxygens_on_Si": 0.61, "share_of_its_oxygens_on_Hf": 0.39}}, "Si_O_Si_bridges": 40, "oxygens_on_one_Si": 16, "O_O_bonds": 0}, "structure_from_the_learned_potentials": {"cell_angstrom": [10.5, 10.5, 29.0], "elements": "O Si O O O O Si O O O Si O O O Si O O Si O Si O Si O O O Si O Si Si O Si Si O O O O Si O O O O O Si O O O O O Si Si Si Si O O O O O O O O Si O O Si Si Si O O Si O Si O Hf O O O Hf Hf Hf O O O Hf Hf O O O Hf Hf O O Hf O O O O Hf O O Hf Hf Hf O O O O O O Hf O Hf O O O O O Hf O Hf Hf O Hf O Hf O O O O O O Hf O Hf O O O O O Hf Hf O O O O B B O O O O O O O O O B B B O O B B O B", "tags": "10101111011001011011101010001011110111000010000100101010010000010110110022222221112212211212111112211222112221112121212121212121221122121211121111111111111111111111", "positions_angstrom": [[0.626, 9.644, 15.831], [9.276, 6.598, 9.078], [2.933, 6.881, 9.941], [2.996, 5.014, 5.361], [7.213, 3.005, 10.758], [9.072, 6.471, 13.176], [8.643, 4.902, 13.043], [9.322, 8.918, 12.142], [1.563, 6.036, 7.092], [8.818, 6.595, 10.635], [9.044, 10.415, 12.754], [9.256, 2.443, 7.646], [2.486, 1.594, 9.086], [7.859, 10.312, 13.863], [8.118, 1.306, 7.535], [7.001, 7.744, 12.207], [0.927, 4.291, 13.769], [5.619, 5.34, 8.632], [2.247, 8.976, 11.393], [3.354, 8.458, 10.315], [9.678, 4.196, 11.998], [3.418, 9.474, 7.615], [2.079, 9.77, 13.597], [8.483, 7.932, 8.56], [4.767, 8.221, 11.065], [4.455, 5.193, 6.064], [5.246, 6.572, 5.702], [1.819, 4.564, 6.428], [5.021, 0.442, 12.444], [4.248, 5.209, 7.722], [1.074, 0.076, 14.581], [1.902, 3.042, 9.804], [1.414, 2.914, 11.365], [7.117, 4.892, 12.456], [0.328, 7.123, 9.025], [5.316, 9.548, 13.21], [8.578, 7.481, 12.002], [2.834, 4.433, 9.818], [0.644, 3.569, 8.933], [4.739, 2.2, 7.778], [10.146, 8.079, 6.65], [4.772, 8.794, 7.039], [5.48, 8.099, 12.506], [6.522, 4.073, 8.113], [7.016, 1.912, 6.501], [3.622, 9.763, 9.218], [6.17, 6.789, 8.16], [5.979, 0.676, 11.162], [5.922, 2.996, 7.022], [5.887, 7.631, 6.787], [7.31, 1.405, 10.576], [8.675, 8.676, 7.134], [10.352, 0.493, 13.556], [8.685, 10.321, 7.183], [8.571, 0.833, 11.466], [0.257, 4.085, 6.325], [2.465, 3.141, 6.95], [5.668, 5.219, 10.238], [2.119, 8.528, 7.468], [7.323, 1.287, 8.949], [10.026, 3.853, 7.779], [3.101, 0.407, 6.882], [5.366, 3.873, 5.762], [3.921, 6.523, 14.767], [0.922, 7.451, 7.531], [6.246, 4.157, 11.317], [4.899, 5.578, 15.776], [9.201, 5.213, 8.179], [0.802, 4.236, 12.145], [4.766, 7.02, 13.499], [3.167, 1.871, 7.63], [7.318, 8.254, 6.296], [9.793, 2.42, 22.109], [8.438, 9.424, 23.57], [3.187, 5.919, 23.58], [8.438, 5.919, 23.571], [9.806, 5.918, 22.103], [7.136, 4.167, 23.209], [9.805, 9.421, 22.101], [8.566, 4.222, 14.496], [3.462, 0.409, 12.009], [9.633, 2.269, 19.965], [1.891, 7.669, 23.21], [7.143, 7.67, 23.201], [1.405, 4.479, 18.558], [8.379, 0.684, 21.619], [5.988, 2.422, 23.638], [0.478, 2.377, 18.534], [8.386, 0.673, 19.432], [3.129, 4.162, 21.628], [4.85, 4.362, 18.321], [1.883, 0.672, 23.217], [8.259, 5.202, 17.31], [7.262, 9.497, 18.848], [1.772, 9.537, 19.288], [6.805, 6.613, 19.336], [8.502, 7.628, 19.502], [0.735, 2.42, 23.639], [5.658, 4.167, 21.825], [5.313, 2.391, 17.876], [3.165, 4.129, 19.513], [4.553, 5.92, 22.107], [0.41, 4.167, 21.826], [5.998, 5.925, 23.629], [2.004, 2.319, 19.816], [6.192, 3.668, 16.256], [3.142, 7.672, 21.625], [5.657, 0.674, 21.825], [4.541, 2.421, 22.116], [10.056, 3.484, 17.145], [3.161, 0.621, 19.449], [3.694, 6.017, 19.957], [5.999, 9.418, 23.631], [4.651, 0.434, 18.014], [5.668, 7.671, 21.813], [9.843, 0.615, 18.007], [7.136, 0.672, 23.208], [6.454, 7.534, 16.773], [4.553, 9.421, 22.109], [0.367, 9.369, 17.772], [3.179, 2.423, 23.598], [5.92, 9.316, 17.418], [8.38, 4.161, 21.621], [10.375, 5.607, 17.665], [0.746, 5.923, 23.633], [4.249, 9.404, 20.064], [3.187, 9.423, 23.581], [4.468, 2.348, 19.813], [0.409, 0.674, 21.826], [3.128, 0.683, 21.63], [6.364, 5.804, 17.65], [7.225, 1.959, 18.284], [1.885, 4.167, 23.216], [8.43, 2.422, 23.588], [9.783, 6.092, 19.756], [0.42, 7.67, 21.816], [1.922, 7.48, 17.691], [8.393, 7.672, 21.616], [8.317, 3.328, 16.178], [3.026, 7.897, 19.583], [9.556, 9.412, 19.965], [0.745, 9.417, 23.632], [0.742, 5.56, 15.833], [9.717, 7.722, 17.759], [1.41, 5.186, 14.709], [2.427, 5.648, 10.385], [5.221, 1.636, 13.547], [4.13, 8.106, 17.845], [2.664, 5.646, 14.36], [1.921, 1.352, 15.215], [4.953, 3.422, 11.985], [3.358, 7.736, 15.682], [4.84, 3.859, 14.242], [8.18, 1.522, 15.472], [6.628, 10.313, 15.91], [4.999, 2.938, 13.261], [2.564, 9.912, 12.338], [7.557, 0.379, 15.084], [3.58, 2.428, 16.643], [1.922, 1.026, 17.59], [3.093, 7.738, 17.006], [2.527, 1.606, 16.432], [1.51, 5.553, 11.427], [5.288, 4.296, 15.408]]}, "structure_after_r2SCAN": {"cell_angstrom": [10.5, 10.5, 29.0], "elements": "O Si O O O O Si O O O Si O O O Si O O Si O Si O Si O O O Si O Si Si O Si Si O O O O Si O O O O O Si O O O O O Si Si Si Si O O O O O O O O Si O O Si Si Si O O Si O Si O Hf O O O Hf Hf Hf O O O Hf Hf O O O Hf Hf O O Hf O O O O Hf O O Hf Hf Hf O O O O O O Hf O Hf O O O O O Hf O Hf Hf O Hf O Hf O O O O O O Hf O Hf O O O O O Hf Hf O O O O B B O O O O O O O O O B B B O O B B O B", "tags": "10101111011001011011101010001011110111000010000100101010010000010110110022222221112212211212111112211222112221112121212121212121221122121211121111111111111111111111", "positions_angstrom": [[0.722, 9.834, 15.676], [9.276, 6.598, 9.078], [2.994, 6.866, 9.902], [2.996, 5.014, 5.361], [7.322, 3.062, 10.731], [9.117, 6.538, 13.146], [8.677, 4.972, 12.996], [9.488, 8.95, 12.02], [1.563, 6.036, 7.092], [8.844, 6.59, 10.627], [9.21, 10.463, 12.592], [9.256, 2.443, 7.646], [2.486, 1.594, 9.086], [8.011, 10.361, 13.684], [8.118, 1.306, 7.535], [7.122, 7.884, 12.125], [0.99, 4.342, 13.696], [5.619, 5.34, 8.632], [2.357, 8.927, 11.398], [3.425, 8.434, 10.276], [9.697, 4.251, 11.944], [3.418, 9.474, 7.615], [2.233, 9.862, 13.533], [8.483, 7.932, 8.56], [4.891, 8.251, 10.926], [4.455, 5.193, 6.064], [5.246, 6.572, 5.702], [1.819, 4.564, 6.428], [5.068, 0.487, 12.401], [4.248, 5.209, 7.722], [1.201, 0.223, 14.424], [1.912, 3.042, 9.791], [1.427, 2.922, 11.348], [7.139, 4.946, 12.434], [0.328, 7.123, 9.025], [5.351, 9.575, 13.131], [8.679, 7.544, 11.954], [2.862, 4.418, 9.781], [0.644, 3.569, 8.933], [4.739, 2.2, 7.778], [10.146, 8.079, 6.65], [4.772, 8.794, 7.039], [5.586, 8.162, 12.374], [6.522, 4.073, 8.113], [7.016, 1.912, 6.501], [3.622, 9.763, 9.218], [6.17, 6.789, 8.16], [6.105, 0.74, 11.199], [5.922, 2.996, 7.022], [5.887, 7.631, 6.787], [7.402, 1.459, 10.555], [8.675, 8.676, 7.134], [10.512, 0.588, 13.353], [8.685, 10.321, 7.183], [8.723, 0.874, 11.317], [0.257, 4.085, 6.325], [2.465, 3.141, 6.95], [5.696, 5.24, 10.231], [2.119, 8.528, 7.468], [7.323, 1.287, 8.949], [10.026, 3.853, 7.779], [3.101, 0.407, 6.882], [5.366, 3.873, 5.762], [3.979, 6.625, 14.546], [0.922, 7.451, 7.531], [6.31, 4.178, 11.288], [4.953, 5.706, 15.575], [9.201, 5.213, 8.179], [0.817, 4.262, 12.086], [4.87, 7.033, 13.29], [3.167, 1.871, 7.63], [7.318, 8.254, 6.296], [9.968, 2.642, 21.808], [8.613, 9.646, 23.268], [3.363, 6.142, 23.278], [8.613, 6.142, 23.27], [9.981, 6.141, 21.801], [7.312, 4.39, 22.907], [9.981, 9.643, 21.799], [8.637, 4.289, 14.432], [3.546, 0.431, 11.857], [9.786, 2.489, 19.678], [2.066, 7.892, 22.908], [7.318, 7.893, 22.899], [1.536, 4.692, 18.308], [8.555, 0.906, 21.318], [6.163, 2.644, 23.336], [0.656, 2.582, 18.278], [8.548, 0.895, 19.134], [3.305, 4.384, 21.327], [5.028, 4.557, 18.07], [2.058, 0.894, 22.915], [8.351, 5.344, 17.115], [7.42, 9.721, 18.565], [1.925, 9.75, 19.09], [6.901, 6.866, 19.043], [8.616, 7.844, 19.222], [0.911, 2.642, 23.337], [5.834, 4.39, 21.523], [5.452, 2.58, 17.6], [3.316, 4.343, 19.214], [4.729, 6.142, 21.805], [0.585, 4.39, 21.525], [6.173, 6.147, 23.328], [2.177, 2.532, 19.554], [6.278, 3.795, 15.976], [3.317, 7.894, 21.324], [5.833, 0.896, 21.523], [4.717, 2.644, 21.814], [10.189, 3.672, 16.925], [3.328, 0.824, 19.172], [3.847, 6.233, 19.64], [6.174, 9.641, 23.329], [4.816, 0.645, 17.729], [5.844, 7.894, 21.511], [9.993, 0.847, 17.738], [7.312, 0.895, 22.907], [6.59, 7.72, 16.47], [4.728, 9.644, 21.807], [0.482, 9.547, 17.61], [3.354, 2.645, 23.296], [6.059, 9.484, 17.156], [8.556, 4.383, 21.319], [10.451, 5.778, 17.433], [0.922, 6.146, 23.332], [4.438, 9.608, 19.758], [3.362, 9.645, 23.279], [4.64, 2.548, 19.533], [0.585, 0.897, 21.524], [3.304, 0.906, 21.329], [6.49, 6.001, 17.376], [7.426, 2.224, 17.924], [2.06, 4.389, 22.914], [8.605, 2.644, 23.287], [9.902, 6.306, 19.509], [0.596, 7.893, 21.515], [2.039, 7.734, 17.444], [8.568, 7.894, 21.314], [8.402, 3.361, 16.103], [3.187, 8.116, 19.297], [9.728, 9.631, 19.636], [0.921, 9.64, 23.331], [0.836, 5.778, 15.633], [9.815, 7.904, 17.504], [1.481, 5.321, 14.536], [2.459, 5.642, 10.337], [5.166, 1.666, 13.534], [4.243, 8.361, 17.524], [2.72, 5.765, 14.128], [2.048, 1.526, 15.007], [5.026, 3.382, 11.891], [3.427, 7.878, 15.399], [4.765, 3.93, 14.106], [8.406, 1.612, 15.237], [6.74, 10.524, 15.682], [4.979, 2.96, 13.185], [2.678, 9.935, 12.259], [7.729, 0.501, 14.869], [3.644, 2.673, 16.479], [2.068, 1.167, 17.364], [3.189, 7.968, 16.721], [2.64, 1.792, 16.222], [1.513, 5.569, 11.345], [5.318, 4.416, 15.205]]}, "notes_on_the_results": {"known_limit": "The melt's height was fixed by an assumed volume for each oxide, mostly near its crystal's, so the added thickness largely repeats that input, and says little about which volumes suit a glass. Also, the blank's own HfO₂ opens about two Si–O–Si bridges a cell, and leaves about four more oxygens on one Si, so a gain in bridges against the blank needn't mean that a layer makes any. "}, "run_times": ["melt and quench of 2 cells with the learned potential PET-MAD, 64 runs (164 atoms): 2,351 to 4,803 s each on 4 vCPUs (AMD EPYC, Intel Xeon).", "r²SCAN relaxation, 128 runs (164 atoms): 96 to 655 s each on 16 vCPUs (AMD EPYC, Intel Xeon).", "HSE06 single point, 4 runs (164 atoms): 414 to 902 s each on 16 vCPUs (AMD EPYC, Intel Xeon)."]}